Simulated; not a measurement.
{"series": "Ions by the loss of Br from TiBr3X, in the gas", "what_changes": "the ligand X", "about": "These values are gathered from the members' own records, and the series may have further members that aren't given here. A pair of members is compared in the methods that have both. The methods disagree on it if two put it in opposite orders, each by more than any stated margin, and it's otherwise too close to tell if one is within that margin. Signs are counted likewise. A percentage is null where the mean size is within the margin. Agreement between methods doesn't show that they're right.", "quantities": [{"quantity": "the threshold at 0 K of dissociative attachment, with the electron on what is lost, in eV", "methods_and_checks": ["A threshold is the least energy that an electron has to bring for the parts at rest, with no barrier or resonance calculated, and a negative one means that the step gives out energy. Single points in PySCF, in a triple-zeta basis with diffuse functions (quadruple zeta for CCSD(T)), on ωB97X-D3(BJ) structures, with a shared spin–orbit shift and, unless the value is vertical, zero-point energy. A member may never have been made. Each ion has the lowest form that any start reached. Other isomers weren't searched for, and may lie lower. Thresholds of attachment aren't checked against measurements."], "members": [{"member": "e⁻ + TiCpBr3 → TiCpBr2 + Br⁻ (X = Cp)", "ωB97M-V": -0.6, "PBE0-D3(BJ)": -0.35, "r²SCAN-D4": -0.11, "B2GP-PLYP-D3(BJ)": 0.08}, {"member": "e⁻ + Ti(MeCp)Br3 → Ti(MeCp)Br2 + Br⁻ (X = MeCp, methylcyclopentadienyl)", "ωB97M-V": -0.55, "PBE0-D3(BJ)": -0.3, "r²SCAN-D4": -0.08, "B2GP-PLYP-D3(BJ)": 0.13}, {"member": "e⁻ + TiClBr3 → TiClBr2 + Br⁻ (X = Cl)", "note": "ωB97M-V is 0.46 eV from CCSD(T) for this value, so the main value is unsure. CCSD(T) is unsure, since its triples move it by 0.73 eV for this value.", "ωB97M-V": -0.39, "PBE0-D3(BJ)": -0.11, "r²SCAN-D4": 0.19, "B2GP-PLYP-D3(BJ)": 0.27, "CCSD(T)": 0.07}, {"member": "e⁻ + TiBr4 → TiBr3 + Br⁻ (X = Br)", "note": "ωB97M-V is 0.48 eV from CCSD(T) for this value, so the main value is unsure. CCSD(T) is unsure, since its triples move it by 0.75 eV for this value.", "ωB97M-V": -0.39, "PBE0-D3(BJ)": -0.11, "r²SCAN-D4": 0.19, "B2GP-PLYP-D3(BJ)": 0.31, "CCSD(T)": 0.09}], "agreement": {"margin": 0.05, "all methods": {"on_each_member's_sign": {"agree": 0, "disagree": 4}, "on_each_pair's_order": {"agree": 4, "disagree": 0, "too_close_to_tell": 2}}, "PBE0-D3(BJ) against ωB97M-V": {"on_each_member's_sign": {"agree": 4, "disagree": 0}, "on_each_pair's_order": {"agree": 4, "disagree": 0, "too_close_to_tell": 2}, "mean_difference": 0.265, "mean_absolute_difference_as_percent_of_the_mean_size": 54.9, "mean_absolute_difference_in_changes_between_members_as_percent_of_their_mean_size": 15.2}, "r²SCAN-D4 against ωB97M-V": {"on_each_member's_sign": {"agree": 2, "disagree": 2}, "on_each_pair's_order": {"agree": 4, "disagree": 0, "too_close_to_tell": 2}, "mean_difference": 0.53, "mean_absolute_difference_as_percent_of_the_mean_size": 109.8, "mean_absolute_difference_in_changes_between_members_as_percent_of_their_mean_size": 53.2}, "B2GP-PLYP-D3(BJ) against ωB97M-V": {"on_each_member's_sign": {"agree": 0, "disagree": 4}, "on_each_pair's_order": {"agree": 4, "disagree": 0, "too_close_to_tell": 2}, "mean_difference": 0.68, "mean_absolute_difference_as_percent_of_the_mean_size": 140.9, "mean_absolute_difference_in_changes_between_members_as_percent_of_their_mean_size": 15.2}, "CCSD(T) against ωB97M-V": {"on_each_member's_sign": {"agree": 0, "disagree": 2}, "on_each_pair's_order": {"agree": 0, "disagree": 0, "too_close_to_tell": 1}, "mean_difference": 0.47, "mean_absolute_difference_as_percent_of_the_mean_size": 120.5, "mean_absolute_difference_in_changes_between_members_as_percent_of_their_mean_size": null}}}, {"quantity": "the threshold at 0 K of dissociative ionisation, in eV", "methods_and_checks": ["A threshold is the least energy that an electron has to bring for the parts at rest, with no barrier or resonance calculated, and a negative one means that the step gives out energy. Single points in PySCF, in a triple-zeta basis with diffuse functions (quadruple zeta for CCSD(T)), on ωB97X-D3(BJ) structures, with a shared spin–orbit shift and, unless the value is vertical, zero-point energy. A member may never have been made. Each ion has the lowest form that any start reached. Other isomers weren't searched for, and may lie lower. The check that follows covers only the members that are marked as within it. On 16 measured thresholds of dissociative ionisation (of halomethanes, three hydrides and three carbonyls), ωB97M-V is off by a mean of 0.25 eV (2.1%), which passes the limit of 3% that was set beforehand, as do its trends."], "members": [{"member": "e⁻ + TiCpBr3 → TiCpBr2⁺ + Br + 2 e⁻ (X = Cp)", "ωB97M-V": 10.48, "PBE0-D3(BJ)": 10.57, "r²SCAN-D4": 10.66, "B2GP-PLYP-D3(BJ)": 10.64}, {"member": "e⁻ + Ti(MeCp)Br3 → Ti(MeCp)Br2⁺ + Br + 2 e⁻ (X = MeCp, methylcyclopentadienyl)", "ωB97M-V": 10.39, "PBE0-D3(BJ)": 10.45, "r²SCAN-D4": 10.54, "B2GP-PLYP-D3(BJ)": 10.54}, {"member": "e⁻ + TiClBr3 → TiClBr2⁺ + Br + 2 e⁻ (X = Cl)", "ωB97M-V": 11.86, "PBE0-D3(BJ)": 11.93, "r²SCAN-D4": 11.99, "B2GP-PLYP-D3(BJ)": 11.95, "CCSD(T)": 11.94}, {"member": "e⁻ + TiBr4 → TiBr3⁺ + Br + 2 e⁻ (X = Br)", "ωB97M-V": 11.78, "PBE0-D3(BJ)": 11.84, "r²SCAN-D4": 11.9, "B2GP-PLYP-D3(BJ)": 11.84, "CCSD(T)": 11.85}], "agreement": {"margin": 0.05, "all methods": {"on_each_member's_sign": {"agree": 4, "disagree": 0}, "on_each_pair's_order": {"agree": 6, "disagree": 0}}, "PBE0-D3(BJ) against ωB97M-V": {"on_each_member's_sign": {"agree": 4, "disagree": 0}, "on_each_pair's_order": {"agree": 6, "disagree": 0}, "mean_difference": 0.07, "mean_absolute_difference_as_percent_of_the_mean_size": 0.6, "mean_absolute_difference_in_changes_between_members_as_percent_of_their_mean_size": 1.8}, "r²SCAN-D4 against ωB97M-V": {"on_each_member's_sign": {"agree": 4, "disagree": 0}, "on_each_pair's_order": {"agree": 6, "disagree": 0}, "mean_difference": 0.145, "mean_absolute_difference_as_percent_of_the_mean_size": 1.3, "mean_absolute_difference_in_changes_between_members_as_percent_of_their_mean_size": 3.5}, "B2GP-PLYP-D3(BJ) against ωB97M-V": {"on_each_member's_sign": {"agree": 4, "disagree": 0}, "on_each_pair's_order": {"agree": 6, "disagree": 0}, "mean_difference": 0.115, "mean_absolute_difference_as_percent_of_the_mean_size": 1.0, "mean_absolute_difference_in_changes_between_members_as_percent_of_their_mean_size": 6.3}, "CCSD(T) against ωB97M-V": {"on_each_member's_sign": {"agree": 2, "disagree": 0}, "on_each_pair's_order": {"agree": 1, "disagree": 0}, "mean_difference": 0.075, "mean_absolute_difference_as_percent_of_the_mean_size": 0.6, "mean_absolute_difference_in_changes_between_members_as_percent_of_their_mean_size": 12.5}}}, {"quantity": "the threshold at 0 K of dissociative attachment, with the electron on what remains, in eV", "methods_and_checks": ["A threshold is the least energy that an electron has to bring for the parts at rest, with no barrier or resonance calculated, and a negative one means that the step gives out energy. Single points in PySCF, in a triple-zeta basis with diffuse functions (quadruple zeta for CCSD(T)), on ωB97X-D3(BJ) structures, with a shared spin–orbit shift and, unless the value is vertical, zero-point energy. A member may never have been made. Each ion has the lowest form that any start reached. Other isomers weren't searched for, and may lie lower. Thresholds of attachment aren't checked against measurements."], "members": [{"member": "e⁻ + TiCpBr3 → TiCpBr2⁻ + Br (X = Cp)", "note": "ωB97M-V lies 0.42 eV outside the other functionals' range for this value, so the main value is unsure. In smaller compounds of transition metals where it did so, CCSD(T) usually lay towards the others.", "ωB97M-V": 0.86, "PBE0-D3(BJ)": 1.28, "r²SCAN-D4": 1.68, "B2GP-PLYP-D3(BJ)": 1.81}, {"member": "e⁻ + Ti(MeCp)Br3 → Ti(MeCp)Br2⁻ + Br (X = MeCp, methylcyclopentadienyl)", "note": "ωB97M-V lies 0.42 eV outside the other functionals' range for this value, so the main value is unsure. In smaller compounds of transition metals where it did so, CCSD(T) usually lay towards the others.", "ωB97M-V": 0.96, "PBE0-D3(BJ)": 1.38, "r²SCAN-D4": 1.77, "B2GP-PLYP-D3(BJ)": 1.92}, {"member": "e⁻ + TiClBr3 → TiClBr2⁻ + Br (X = Cl)", "note": "ωB97M-V is 0.73 eV from CCSD(T) for this value, so the main value is unsure. CCSD(T) is unsure, since its triples move it by 1.13 eV for this value.", "ωB97M-V": 0.47, "PBE0-D3(BJ)": 0.95, "r²SCAN-D4": 1.53, "B2GP-PLYP-D3(BJ)": 1.36, "CCSD(T)": 1.2}, {"member": "e⁻ + TiBr4 → TiBr3⁻ + Br (X = Br)", "note": "ωB97M-V is 0.76 eV from CCSD(T) for this value, so the main value is unsure. CCSD(T) is unsure, since its triples move it by 1.19 eV for this value.", "ωB97M-V": 0.39, "PBE0-D3(BJ)": 0.9, "r²SCAN-D4": 1.49, "B2GP-PLYP-D3(BJ)": 1.36, "CCSD(T)": 1.15}], "agreement": {"margin": 0.05, "all methods": {"on_each_member's_sign": {"agree": 4, "disagree": 0}, "on_each_pair's_order": {"agree": 5, "disagree": 0, "too_close_to_tell": 1}}, "PBE0-D3(BJ) against ωB97M-V": {"on_each_member's_sign": {"agree": 4, "disagree": 0}, "on_each_pair's_order": {"agree": 5, "disagree": 0, "too_close_to_tell": 1}, "mean_difference": 0.458, "mean_absolute_difference_as_percent_of_the_mean_size": 68.3, "mean_absolute_difference_in_changes_between_members_as_percent_of_their_mean_size": 15.7}, "r²SCAN-D4 against ωB97M-V": {"on_each_member's_sign": {"agree": 4, "disagree": 0}, "on_each_pair's_order": {"agree": 5, "disagree": 0, "too_close_to_tell": 1}, "mean_difference": 0.948, "mean_absolute_difference_as_percent_of_the_mean_size": 141.4, "mean_absolute_difference_in_changes_between_members_as_percent_of_their_mean_size": 52.9}, "B2GP-PLYP-D3(BJ) against ωB97M-V": {"on_each_member's_sign": {"agree": 4, "disagree": 0}, "on_each_pair's_order": {"agree": 5, "disagree": 0, "too_close_to_tell": 1}, "mean_difference": 0.943, "mean_absolute_difference_as_percent_of_the_mean_size": 140.7, "mean_absolute_difference_in_changes_between_members_as_percent_of_their_mean_size": 11.9}, "CCSD(T) against ωB97M-V": {"on_each_member's_sign": {"agree": 2, "disagree": 0}, "on_each_pair's_order": {"agree": 0, "disagree": 0, "too_close_to_tell": 1}, "mean_difference": 0.745, "mean_absolute_difference_as_percent_of_the_mean_size": 173.3, "mean_absolute_difference_in_changes_between_members_as_percent_of_their_mean_size": 37.5}}}]}